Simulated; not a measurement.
{"step": "CH3O* → HCHO* + H*", "face": "IrAl(110)", "about": "Part of a network of reactions for the thermal atomic layer deposition of IrAl on itself. The slab was cut from the crystal at rev-vdW-DF2's lattice (a = 3.006 Å), and is 6.5 Å thick, with its lowest 50% of atoms held and Al and Ir outermost. In rev-vdW-DF2 it had the lowest surface energy, by only 1 to 3%, of 8 endings of 5 low-index faces that aren't polar, each in its smallest cell, at chemical potentials midway between those of the film's equilibria with its two neighbouring solids. In rev-vdW-DF2's tests of this slab with Cl, CO and an adatom, a finer k-mesh than the energies' moved an energy of adsorption by up to 0.04 eV (2.2%), a wider cell (where the site was the same) by 0.02 eV (1.0%), and more held layers by 0.08 eV (4.1%), where the percentages are of those energies' mean size.", "method": "Plane-wave PAW DFT in our DFT code. rev-vdW-DF2 made the structures and vibrations, from starts that learned potentials proposed, and r²SCAN+rVV10, optB88-vdW and RPBE are single points on those structures. optB88-vdW is close kin to rev-vdW-DF2, so their agreement shows little, and RPBE has no dispersion, so it binds large fragments too weakly. A star marks what is adsorbed. Each fragment is alone in its cell on a clean face, where a film that grows is crowded and rough. Energies are electronic, with no zero-point energy unless they say so. The slab is Al32Ir32, with its lowest 32 atoms held, in a cell of 1.02 nm² by 22.5 Å, with a dipole correction. Its k-mesh is 2×2 shifted for structures and 3×3 for energies, which are extrapolated from a Gaussian smearing of 0.2 eV. Each energy had a search for lower electronic states. rev-vdW-DF2's also tested for a magnet, and the other methods have spin only where it found one. Wavenumbers are with the slab held still, so by the reduced mass the stretch of a bond to one of its atoms is too low, by up to about half where that atom is much the lighter. Reactants and products are each at their lowest found, and apart, from runs that aren't among those timed here. Atoms count as bonded within 1.22 times the sum of their covalent radii plus 0.1 Å, and hollows of different stacking aren't told apart.", "search": "The learned potential PET-MAD began 18 scans and 40 guesses with the bonds half made, and refined the lowest, which it also tried at 24 other places. Another learned potential climbed from 32 copies of the lowest tops. DFT tried 2 of the lowest paths, and a lower one may exist. Moves between sites and conformers are taken to be faster than the step. One calculator jumped between all these structures, which is the likely cause of any warning on its trajectory's energy.", "known_errors": ["Against 15 barriers of small molecules on Ru, Rh, Ir and NiAl, derived from measurements (three are those of functionals that match molecular beams, one of them RPBE), the mean absolute error was 0.41 eV (46% of the mean size) in rev-vdW-DF2, 0.50 (55%) in r²SCAN+rVV10, 0.35 (39%) in optB88-vdW and 0.16 (18%) in RPBE. On average rev-vdW-DF2 put the 7 from the gas 0.56 eV (77%) too low, the 5 splittings on the surface 0.29 eV (31%) too low and the 3 recombinations 0.28 eV (22%) too high. In rev-vdW-DF2, 29 differences between them of over 0.2 eV (0.87 on average) were 58% off, and 86% had the right sign. So rev-vdW-DF2 missed our pass mark (0.2 eV and 25%, with differences under 50% off and 85% right in sign). RPBE met it. Trends between faces are barely tested. No measured case had a halogen, a precursor or a large ligand, or was on Mo or a silicide.", "A random 162 steps were searched again on PET-MAD alone, about three times as hard and from another seed. In rev-vdW-DF2 its top was over 0.1 eV lower (about 14% of a typical barrier) in 24, and that much higher in 11. Only 10 of the lower ones were converged saddles that lead to the products, and those were at most 0.5 eV lower.", "As a test of the program alone, VASP made r²SCAN+rVV10 single points on the same structures for 1099 steps of smaller fragments without spin. Its barriers differed from our DFT code's by a mean 0.004 eV (0.6% of their mean size), and by at most 0.03."], "outcome": "The top is a saddle that was converged on DFT's forces, with a negative curvature along its mode. DFT relaxations from its two sides gave the structures before and after it. Those could stop at 0.05 eV/Å, so either may be a shelf and no true minimum.", "top_above_the_reactants_eV": {"rev-vdW-DF2": 0.95, "r²SCAN+rVV10": 0.86, "optB88-vdW": 1.07, "RPBE": 1.01, "range": "0.21 eV, 22% of their mean size (0.21 eV without RPBE)"}, "reaction_energy_eV": {"rev-vdW-DF2": 0.04, "r²SCAN+rVV10": -0.05, "optB88-vdW": 0.15, "RPBE": 0.13, "range": "0.20 eV, of values near zero (0.20 eV without RPBE)", "signs": "differ"}, "rates": {"about": "By transition-state theory, at kT/h over the highest in free energy of the top and the two sides, with no tunnelling, diffusion or count of equivalent paths. Where two fragments meet, a constant is per site, and is to be multiplied by both coverages. The adsorbate's atoms vibrate harmonically on a rigid slab, with imaginary modes and those under 50 cm⁻¹ raised to that, which understates the entropy of what is loosely bound.", "°C": [200, 300, 400], "forward": {"rev-vdW-DF2_zero_point_change_to_the_top_eV": -0.14, "rev-vdW-DF2_prefactor_over_the_top_at_300_°C_per_s": "1.7e+12", "log10_rate_constant_per_s": {"rev-vdW-DF2": [3.6, 5.1, 6.2], "r²SCAN+rVV10": [4.5, 5.9, 6.9], "optB88-vdW": [2.2, 4.0, 5.2], "RPBE": [2.9, 4.6, 5.7], "range": [2.3, 1.9, 1.7], "range_without_RPBE": [2.3, 1.9, 1.7]}}, "backward": {"rev-vdW-DF2_zero_point_change_to_the_top_eV": 0.0, "rev-vdW-DF2_prefactor_over_the_top_at_300_°C_per_s": "4.9e+12", "log10_rate_constant_per_s": {"rev-vdW-DF2": [3.0, 4.7, 5.9], "r²SCAN+rVV10": [3.0, 4.7, 5.9], "optB88-vdW": [2.8, 4.6, 5.8], "RPBE": [3.3, 5.0, 6.1], "range": [0.5, 0.4, 0.3], "range_without_RPBE": [0.2, 0.1, 0.1]}}}, "in_rev-vdW-DF2": {"apart": {"CH3O*": "O to 2 Al and 1 Ir", "HCHO*": "C to 1 Ir; O to 1 Al and 1 Ir", "H*": "H to 1 Ir"}, "along_the_path": {"before": {"eV_against_the_top_on_the_structures_mesh": -1.0, "parting_C1–H3_Å": 1.1, "bonded": "O to 2 Al and 1 Ir"}, "top": {"eV_against_the_top_on_the_structures_mesh": 0.0, "parting_C1–H3_Å": 1.47, "bonded": "C to 1 Ir; H to 1 Ir; O to 1 Al and 1 Ir"}, "after": {"eV_against_the_top_on_the_structures_mesh": -0.54, "parting_C1–H3_Å": 2.29, "bonded": "C to 1 Al and 1 Ir; H to 1 Al and 1 Ir; O to 1 Al and 1 Ir"}}, "at_the_top": {"bonds_to_the_slab_Å": {"C1–Ir(s)": [2.37], "H3–Ir(s)": [1.65], "O5–Al(s)": [1.86], "O5–Ir(s)": [2.33]}, "own_bonds_Å": {"C1–H2": 1.1, "C1–H4": 1.1, "C1–O5": 1.41}, "bader_charge_e": -0.71, "bader_charges_e": {"C1": 0.4, "H2": 0.05, "H3": -0.0, "H4": 0.04, "O5": -1.2}, "work_function_eV": {"clean": 5.22, "with_it": 4.78}, "d_band_centre_of_the_bonded_atoms_when_clean_eV": -1.69, "largest_move_of_a_slab_atom_Å": 0.16, "wavenumbers_cm-1": "760i 149 222 279 346 408 558 851 936 1174 1242 1427 2020 2922 2998", "structure_Å": "C1 0.00 0.00 1.96; H2 -0.74 0.18 2.75; H3 -0.50 1.29 1.46; H4 1.01 0.15 2.36; O5 -0.18 -1.31 1.45; Ir(s) -0.10 1.11 -0.13; Al(s) 0.96 -1.52 0.00; Ir(s) -1.80 -1.27 -0.21"}}, "run_times": ["a search for a fragment's poses with the learned potential PET-MAD (69 atoms): 197 s on 16 vCPUs (Intel Xeon).", "a search for a step's saddles with the learned potential PET-MAD (69 atoms): 489 s on 16 vCPUs (AMD EPYC).", "rev-vdW-DF2 search for a saddle and its ends in our DFT code, with the learned potential PET-MAD choosing the steps (69 atoms): 572 s on 16 vCPUs (AMD EPYC).", "rev-vdW-DF2 relaxation of a slab in our DFT code (64 atoms): 18 s on 16 vCPUs (AMD EPYC).", "rev-vdW-DF2 single point on a slab in our DFT code, with a search for lower electronic states, 3 runs (64 to 69 atoms): 18 to 985 s each on 16 vCPUs (AMD EPYC, Intel Xeon).", "r²SCAN+rVV10 single point on a slab in our DFT code, with a search for lower electronic states, 2 runs (64 to 69 atoms): 67 to 96 s each on 16 vCPUs (AMD EPYC).", "optB88-vdW single point on a slab in our DFT code, with a search for lower electronic states, 2 runs (64 to 69 atoms): 24 to 58 s each on 16 vCPUs (AMD EPYC, Intel Xeon).", "RPBE single point on a slab in our DFT code, with a search for lower electronic states, 2 runs (64 to 69 atoms): 18 to 21 s each on 16 vCPUs (AMD EPYC).", "searches for saddles and their ends with a learned potential, and not DFT (69 atoms): 30 s on one shared H100.", "rev-vdW-DF2 force constants of an adsorbate by finite differences in our DFT code (69 atoms): 271 s on 16 vCPUs (AMD EPYC)."]}